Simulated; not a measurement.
{"formula": "Bi4Ge3O12", "space_group": "I-43d", "property": "the gap in a hybrid whose exact exchange follows the crystal's screening at every distance", "method": {"name": "a range-separated dielectric-dependent hybrid, starting from the crystal as relaxed in r²SCAN", "program": "dft", "run_in": "DD-RSH-CAM with spin–orbit coupling", "in_general": "DD-RSH-CAM (Chen et al., 2018, Phys. Rev. Materials 2, 073803) has full exact exchange at short range, and at long range a share 1/ε∞, by r²SCAN. Elements beyond Ni bring spin–orbit coupling, except beside some lanthanides. Zero-point motion is omitted. On 37 semiconductors without O or Cu, at measured cells, its mean error was 0.16 eV, and plain HSE06's 0.22. Many oxides' gaps are 0.5 to 1 eV too wide. The DFT code gives the permittivity, the screening and the levels. Our own scripts fit the range, and find the band edges, taking levels between the k-mesh's points from a like hybrid of shorter range."}, "notes": ["The DFT code calculated the crystal as relaxed in r²SCAN, with no atom moved, and made its orbitals self-consistent in the dielectric-dependent hybrid DD-RSH-CAM. Here its share of exact exchange falls from 100% at short range to 23.8% at long range, and the rest is PBE's. The share is half way down when two electrons are 0.37 Å apart.", "The share at long range is the inverse of the electronic permittivity, which by perturbation theory in r²SCAN is 4.20."], "values": {"band_gap_by_DD-RSH-CAM_in_eV": 5.64, "excess_of_the_least_direct_gap_over_the_band_gap_by_DD-RSH-CAM_in_eV": 0.05, "electronic_permittivity_by_r²SCAN": 4.2, "inverse_range_of_the_screening_in_Å⁻¹": 1.28}, "structure": {"cell": {"a": 10.543}, "sites": [["Bi", "16c", 0.0865, 0.0865, 0.0865], ["Ge", "12a", 0.375, 0, 0.25], ["O", "48e", 0.0383, 0.1238, 0.6804]], "relaxed_in": "r²SCAN", "starting_structure": "a measured one from the Crystallography Open Database"}, "notes_on_the_results": {"notes": ["The inverse range, μ = 1.28 Å⁻¹, is fitted to the screening, as calculated at 1288 wavevectors in the random-phase approximation on r²SCAN's bands.", "Band gap in DD-RSH-CAM, with spin–orbit coupling: 5.64 eV, indirect, from H to a point near k = (0.79, 0.2, 0.2). At their nearest, the two edges' k-points lie 0.21 Å⁻¹ apart. The least direct gap is 5.69 eV, at a point near k = (0.73, 0.07, 0). Without the coupling the band gap is 6.09 eV. Here k is in the reciprocal axes of the conventional cell."]}, "run_times": {"this_calculation": ["r²SCAN DFPT permittivity and Born charges with their ground state (38 atoms, 3×3×3 k-mesh): 87 s on 16 vCPUs (AMD EPYC).", "RPA@r²SCAN dielectric matrix at one q-point with its ground state (38 atoms, 1 k-point, 2,444 empty bands, 100 eV screening cutoff): 54 s on 16 vCPUs (AMD EPYC).", "DD-RSH-CAM single point (38 atoms, 2×2×2 k-mesh): 47 s on 16 vCPUs (AMD EPYC).", "DD-RSH-CAM's screened stand-in single point with band energies (38 atoms, 2×2×2 k-mesh, bands at 3 k-points): 1.8 min on 16 vCPUs (AMD EPYC).", "r²SCAN+SOC single point with band energies (38 atoms, 3×3×3 k-mesh, with a search for the band edges over many further k-points): 20 min on 16 vCPUs (AMD EPYC).", "DD-RSH-CAM+SOC single point (38 atoms, 2×2×2 k-mesh): 5.7 min on 32 vCPUs (AMD EPYC).", "DD-RSH-CAM's screened stand-in+SOC single point with band energies (38 atoms, 2×2×2 k-mesh, bands at 4 k-points): 38 min on 8 vCPUs (Intel Xeon).", "Together these used 15 vCPU-hours."]}}